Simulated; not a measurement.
{"formula": "Sc3Zr3Al2", "space_group": "Pmmm", "property": "orbital make-up of the electronic states", "method": {"name": "r²SCAN, with Löwdin's projections of the states", "program": "our DFT code", "known_error": "In our tests on 61 crystals, our DFT code and VASP agreed within 0.05 eV on a centre and 1 point on a share nine times in ten, but another choice of orbitals often changes a share by 10 to 60% of itself, and typically moves a centre by 0.1 eV, or by 0.3 for an early metal's d and 0.7 for a metal's p."}, "notes": ["Our DFT code projects the states on free atoms' orbitals, made orthogonal by Löwdin's method, and our own script averages over energy, so counts and shares are approximate.", "A shell's centre is the mean energy of the middle 80% of its filled states, over all its element's atoms, and its marks are the means around their 10% and 90% points. Its count includes its share of the bonds, so a formally empty shell has one too.", "Energies are from the Fermi level, and states are counted down to −17 eV. A shell may have gaps between its marks, so its centre is a mean and needn't be a level. Weight in a distant band can pull a mark far out, and the centre too.", "Densities of states are of both spins, and are converged to about 5%, except beside narrow peaks and in dips. Those at the Fermi level are averaged over about 0.1 eV, so beside a steep edge they take in its tail.", "The rest of the states lies in shells that aren't named, such as most elements' outer s, or in no orbital, as between the atoms. Most metals' empty p shells aren't projected on, so their neighbours' counts and shares take in part of that weight.", "The d shell of Sc is wide enough to take in part of the neighbours' states, so its weight in the filled states and at the Fermi level can be too high."], "caution": "The crystal's structure or ground state is in some doubt; see the notes after the results.", "structure": {"cell": {"a": 4.373, "b": 4.412, "c": 8.78}, "sites": [["Sc", "1a", 0, 0, 0], ["Sc", "2s", 0.5, 0, 0.2496], ["Zr", "1c", 0, 0, 0.5], ["Zr", "1f", 0.5, 0.5, 0], ["Zr", "1h", 0.5, 0.5, 0.5], ["Al", "2r", 0, 0.5, 0.2509]], "relaxed_in": "r²SCAN", "starting_structure": "a calculated one from the Alexandria database"}, "values": {"filled_shells": {"Sc 3d": {"electrons_per_atom": 1.8, "centre_eV": -1.25, "lower_mark_eV": -3.3, "upper_mark_eV": -0.2}, "Zr 4d": {"electrons_per_atom": 3.2, "centre_eV": -1.33, "lower_mark_eV": -3.3, "upper_mark_eV": -0.2}, "Al 3p": {"electrons_per_atom": 2.6, "centre_eV": -2.05, "lower_mark_eV": -3.6, "upper_mark_eV": -0.9}}, "states_at_the_fermi_level_per_eV_per_atom": 0.84, "mean_states_per_eV_per_atom_in_ranges_from_the_fermi_level": {"−1.5 to 0 eV": 1.05, "−0.3 to 0 eV": 1.0, "0 to 0.3 eV": 0.78, "0 to 1.5 eV": 1.05}, "shares_at_the_fermi_level_percent": {"Zr 4d": 50, "Sc 3d": 36, "Al 3p": 4, "the rest": 10}, "states_at_the_fermi_level_per_eV_per_atom_of_its_element": {"Sc 3d": 0.81, "Zr 4d": 1.12, "Al 3p": 0.13}}, "ground_state": {"method": "r²SCAN", "program": "our DFT code", "energy_above_hull_meV_per_atom": 37, "magnetic_order": "antiferromagnetic", "kind_of_order_is_decided_in_this_method": false}, "notes_on_the_results": {"notes": ["Within 1.5 eV of the Fermi level the density of states, per eV and atom and averaged over about 0.1 eV, is highest (1.75) at −1.45 eV. It stays above half of that from −1.68 to −1.07 eV, which reaches beyond those 1.5 eV. Within 1.5 eV of the Fermi level it is lowest (0.56) at the upper end of that range.", "The remaining notes are on the crystal's structure and ground state.", "The magnetic order is undecided, since the lowest states are too close to rank with confidence. DFT often gives a metal weak moments that the real one lacks, so this one's may not be real."]}, "run_times": {"this_property": ["Our DFT code, r²SCAN single point with density of states, 2 runs (16 atoms, 192 k-points, 900-point k-mesh for the density of states, spin-polarised): 2.5 min each on 16 vCPUs (AMD EPYC)."]}}